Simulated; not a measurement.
{"molecule": "n-Si4H10", "what": "The cross section and rate for the ionisation of tetrasilane by electrons, with its polarisability, in the gas", "formula": "H10Si4", "smiles": "[SiH3][SiH2][SiH2][SiH3]", "about": "Each species is calculated as one molecule in vacuum, in its lowest form found. Molecules are chosen to fill series, and some have never been made.", "series": ["The ions of silanes, in the gas"], "method": {"structure": "The lowest form found of the neutral, a singlet, from starts that the learned potential OrbMol-v2 proposed. It was relaxed in ωB97X-D3(BJ), in PySCF.", "cross_section": "The binary-encounter-Bethe (BEB) model of Kim and Rudd (Phys. Rev. A 50, 3954), a formula with no fitted constant, on the binding and kinetic energies of Hartree–Fock orbitals from PySCF 2.15.1. Those are in def2-TZVP. The level with the largest share (95%) of the orbital that ωB97X-D3(BJ)'s ion lacks is moved to ωB97M-V's vertical ionisation energy, as is any that lies above that, and the others keep Hartree–Fock's energies, which are often too deep. The rates depend strongly on those levels, so they're rougher than the peak. It's the total over all the ions that a collision gives, but leaves out excitation followed by autoionisation. Orbitals of like energies are listed together. Atoms beyond Ne have that basis uncontracted, and SBKJC core potentials, after Huo and Kim (Chem. Phys. Lett. 319, 576). Ionisation from those cores is left out.", "on_G₀W₀'s_levels": "The same sum, on ωB97X-D3(BJ)'s orbitals in that basis, with their binding energies from PySCF's G₀W₀ (density-fitted, by analytic continuation), and with no level moved. Each estimates a band of the photoelectron spectrum, without spin–orbit coupling, though beyond about 20 eV a real band often breaks up into satellites. Levels that DFT puts deeper than 40 eV only keep DFT's energies, and are marked so. A level's make-up is Löwdin's, in the free atoms' orbitals.", "dipole_and_polarisability": "ωB97M-V without its VV10 term, in PySCF, with all electrons in x2c-TZVPPall and diffuse functions. The polarisability is the electronic part alone, from the dipole in small static fields."}, "checks_against_measurements": ["On 13 measured peak cross sections of main-group molecules (etchants, CO2 and halides of Si, Ga, Ge and Sn), BEB on Hartree–Fock's levels is off by a mean of 1.54 Å² (20.6%), and it misses the limits that were set beforehand (20% in values, 50% in their differences, and 85% of those with the right sign). Its mean signed error is -9.8%, and its largest is 3.71 Å². Its differences between related molecules are 38% off, and 10 of the 11 that are clearly not zero have the right sign. On those 13, BEB on G₀W₀'s levels is off by 22.7%, and misses the limits too. On 7 more (alcohols, oxides of nitrogen and C2H2), which are too few to judge, the two are off by 12.5% and 20.6%, or 16.1% and 19.5% with a rough value for SiMe4.", "The rates, and the cross sections away from the peak, aren't checked.", "On 240 measured photoelectron bands up to 20 eV, of 50 small closed-shell molecules with no metal (matched in order), G₀W₀ is off by a mean of 0.24 eV (1.6%) and at most 1.0 eV, which passes the limit of 3% that was set beforehand. On 58 measured first bands of closed shells, many with heavy atoms, G₀W₀ is off by a mean of 0.15 eV (1.3%) and at most 0.5 eV, which passes the limit of 3% that was set beforehand. Radicals' aren't checked.", "On 16 measured polarisabilities (of hydrides, halides, three metallocenes and OsO4), ωB97M-V is off by a mean of 0.31 Å³ (3.6%), which passes the limit of 6% that was set beforehand, as do its trends. Its mean signed error is -2.2%, and its largest is 0.93 Å³. Its differences between related molecules are 11% off, and 23 of the 23 that are clearly not zero have the right sign."], "vertical_ionisation_energy_eV": {"ωB97M-V": 9.74, "PBE0-D3(BJ)": 9.57, "r²SCAN-D4": 9.47, "B2GP-PLYP-D3(BJ)": 9.68, "CCSD(T)": 9.82}, "Hartree–Fock_orbitals_[binding_eV,kinetic_eV,electrons]": [[10.3, 13.8, 2, "moved to the ionisation energy"], [10.9, 14.6, 2], [12.0, 14.4, 2], [13.0, 15.0, 6], [13.4, 14.1, 2], [13.8, 13.1, 4], [17.4, 10.9, 2], [18.8, 9.4, 2], [20.1, 8.1, 2], [21.3, 6.5, 2]], "BEB_cross_section_Å²": {"10 eV": 0.0536, "12 eV": 0.669, "15 eV": 3.03, "20 eV": 7.46, "30 eV": 13.3, "50 eV": 16.7, "70 eV": 16.7, "100 eV": 15.4, "200 eV": 11.3, "500 eV": 6.2, "1000 eV": 3.65}, "its_peak": {"eV": 58, "Å²": 16.9}, "BEB_rate_coefficient_for_Maxwellian_electrons_m³_per_s": {"kT = 2 eV": {"value": 4.6e-16, "with_the_methods'_highest_and_lowest_ionisation_energies": [4.5e-16, 5e-16]}, "kT = 3 eV": {"value": 3.9e-15, "with_the_methods'_highest_and_lowest_ionisation_energies": [3.9e-15, 4.1e-15]}, "kT = 5 eV": {"value": 2.6e-14, "with_the_methods'_highest_and_lowest_ionisation_energies": [2.6e-14, 2.7e-14]}, "kT = 10 eV": {"value": 1.3e-13, "with_the_methods'_highest_and_lowest_ionisation_energies": [1.3e-13, 1.3e-13]}}, "on_G₀W₀'s_levels": {"G₀W₀_levels_[binding_eV,kinetic_eV,electrons,make-up]": [[10.0, 13.8, 2, "82% Si 3p"], [10.5, 14.6, 2, "68% Si 3p, 25% H 1s"], [11.4, 14.6, 2, "53% Si 3p, 42% H 1s"], [12.3, 15.2, 4, "60% H 1s, 37% Si 3p"], [12.7, 14.4, 4, "56% H 1s, 40% Si 3p"], [13.1, 12.8, 4, "49% H 1s, 47% Si 3p"], [16.1, 10.9, 2, "46% H 1s, 34% Si 3s"], [17.3, 9.4, 2, "43% Si 3s, 40% H 1s"], [18.2, 8.0, 2, "56% Si 3s, 34% H 1s"], [19.1, 6.3, 2, "66% Si 3s, 26% H 1s"]], "BEB_cross_section_Å²": {"12 eV": 0.75, "15 eV": 3.71, "20 eV": 8.71, "30 eV": 15.0, "50 eV": 18.3, "70 eV": 18.2, "100 eV": 16.6, "200 eV": 12.1, "500 eV": 6.58, "1000 eV": 3.87}, "its_peak": {"eV": 56, "Å²": 18.4}, "BEB_rate_coefficient_for_Maxwellian_electrons_m³_per_s": {"kT = 2 eV": 5.3e-16, "kT = 3 eV": 4.6e-15, "kT = 5 eV": 3e-14, "kT = 10 eV": 1.5e-13}, "agreement": "Its first level, at 10.00 eV, is 3% above ωB97M-V's vertical ionisation energy. Its peak is 9% above that on Hartree–Fock's levels, and its rate at kT = 3 eV is 17% above theirs."}, "in_ωB97M-V": {"dipole_moment_D": 0.18, "mean_polarisability_Å³": 18.3}, "atoms_in_ωB97X-D3(BJ)_Å": "Si 0.000 0.000 0.000; Si 1.085 -1.975 -0.586; Si 3.340 -1.510 -0.922; Si 3.512 0.346 -2.317; H 0.059 0.951 -1.143; H 0.677 0.625 1.168; H -1.426 -0.244 0.346; H 0.499 -2.498 -1.851; H 0.904 -3.001 0.478; H 3.982 -1.201 0.387; H 4.040 -2.678 -1.526; H 4.927 0.629 -2.675; H 2.738 0.114 -3.566; H 2.946 1.535 -1.625", "run_times": ["ωB97X-D3(BJ) relaxations of a neutral species, with its vibrations, and its single points in four functionals and with spin–orbit coupling, and its ions at that structure, its Hartree–Fock orbitals and its dipole in small fields, in PySCF (14 atoms): 585 s on 4 vCPUs (AMD EPYC).", "ωB97X-D3(BJ) single points of a neutral and its cation, with the neutral's Hartree–Fock orbitals and G0W0 levels, in PySCF (14 atoms): 62 s on 4 vCPUs (AMD EPYC)."]}